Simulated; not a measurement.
{"layers_of": "OH", "formula": "HO", "series": "Only the coverage changes.", "face": "C54-TiSi₂(111)", "about": "Part of a network of reactions for the thermal atomic layer deposition of TiSi2 on itself. The slab was cut from the crystal at rev-vdW-DF2's lattice (a = 4.805, b = 8.267, c = 8.541 Å), and is 6.9 Å thick, with its lowest 42% of atoms held and Si outermost. In rev-vdW-DF2 it had the lowest surface energy of 26 endings of 9 low-index faces that aren't polar, each in its smallest cell, at chemical potentials midway between those of the film's equilibria with its two neighbouring solids. In rev-vdW-DF2's tests of this slab with Cl, CO and an adatom, a finer k-mesh than the energies' moved an energy of adsorption by up to 0.01 eV (1.1%), a wider cell (where the site was the same) by 0.006 eV (0.5%), and more held layers by 0.04 eV (3.5%), where the percentages are of those energies' mean size. The film is taken to be this form of the crystal, though it may grow in another, or be amorphous.", "method": "Plane-wave PAW DFT in our DFT code. rev-vdW-DF2 made the structures and vibrations, from starts that learned potentials proposed, and r²SCAN+rVV10, optB88-vdW and RPBE are single points on those structures. optB88-vdW is close kin to rev-vdW-DF2, so their agreement shows little. RPBE has no dispersion, so it binds large fragments too weakly, to the slab and to each other. A star marks what is adsorbed. Energies are electronic, with no zero-point energy unless they say so. PET-MAD ran with D3 dispersion. The slab is Ti24Si48, with its lowest 30 atoms held, in a cell of 1.36 nm² by 22.5 Å, with a dipole correction. Its k-mesh is 2×2 shifted for structures and 3×3 for energies, which are extrapolated from a Gaussian smearing of 0.2 eV. Each energy had a search for lower electronic states. rev-vdW-DF2's also tested for a magnet, and the other methods have spin only where it found one. Each layer is the lowest that was found with every copy whole and touching the slab, and with no atom of the slab over about 1.8 Å from its site. It has to repeat with the cell, so an order that doesn't fit is missed. Copies may not come within bonding distance, of about 1.25 single bonds, except by metal, Si or B atoms, or as bare P. Nothing here tests a layer against breaking up, or against a compound of the film.", "known_errors": ["Against 9 binding energies of H, O and small molecules on Ru, Rh and Ir, derived from measurements, the mean absolute error was 0.33 eV (29% of the mean size) in rev-vdW-DF2, 0.49 (43%) in r²SCAN+rVV10, 0.33 (29%) in optB88-vdW and 0.29 (25%) in RPBE. In rev-vdW-DF2, all of them were too strong. RPBE's error is mostly that of NH₃ and two alkanes, which it binds too weakly or not at all. In rev-vdW-DF2, 7 differences between them of over 0.2 eV (0.61 on average) were 25% off, and 100% had the right sign. So rev-vdW-DF2 missed our pass mark (0.2 eV and 25%, with differences under 50% off and 85% right in sign). Trends between faces are barely tested. No measured case had a halogen, a precursor or a large ligand, or was on Mo or a compound.", "Against the 7 densest layers seen in vacuum on Ru and Rh, the mean absolute error was 0.10 of a layer (17% of the mean size) in rev-vdW-DF2, 0.14 (23%) in r²SCAN+rVV10, 0.10 (17%) in optB88-vdW and 0.08 (14%) in RPBE. Ours end where one more molecule binds by under 30 kT, partly at assumed temperatures, and Cl's and Br's were 56% and 31% too dense in rev-vdW-DF2, though slow sticking may limit the measured ones. Against 2 measured falls of binding with coverage on Ru, the mean absolute error was 0.18 eV (41% of the mean size) in rev-vdW-DF2, 0.15 (34%) in r²SCAN+rVV10, 0.18 (40%) in optB88-vdW and 0.07 (16%) in RPBE. So rev-vdW-DF2 met our pass mark (20% in the layers, and 0.2 eV and 50% in the falls). No measured case was of a large ligand, or on Mo or a compound.", "For 42 random fragments and faces, a search twice as long from another seed differed by 0.010 eV a copy on average over 216 counts (4% of their mean change with coverage), and 0.24 at worst, where no atom of the slab had moved by over 0.8 Å. Where one had, it was 0.037 eV a copy on average over 69 counts (11% of their mean change with coverage), and 0.23 at worst.", "In 54 random cases with no spin in the narrower cells, VASP's r²SCAN+rVV10 gave the changes in a copy's mean energy with coverage within 0.011 eV of this program's on average (2.4% of their mean size), and 0.05 eV at worst."], "search": "At each count the learned potential PET-MAD began 64 to 128 relaxations, of ordered and random arrangements and of changes to the lowest. Another learned potential also ranked the lowest, with short anneals. DFT relaxed up to 5 of each count, and a lower one may exist.", "reaction": "H2O(g) → OH* + 0.5 H2(g)", "how_to_read": "A further copy's energy is the mean for those added since the row before. Structures have z from the clean slab's highest atom. Distances between copies leave out H. Only the last listed copy vibrates, with everything else still, and it needn't be a typical one.", "clean_face_in_rev-vdW-DF2": {"sides_Å": [[11.89, 0.0], [-3.26, 11.46]], "repeats_of_its_smallest_cell": 6, "work_function_eV": 4.68, "highest_atoms_Å": "Si 5.89 2.70 -2.36; Si -0.05 2.70 -2.36; Si 8.77 6.52 -2.36; Si 2.82 6.52 -2.36; Si 5.70 10.34 -2.36; Si -0.24 10.34 -2.36; Ti 1.99 1.18 -1.77; Ti 7.94 1.18 -1.77; Ti 4.87 5.00 -1.77; Ti -1.08 5.00 -1.77; Ti 1.80 8.82 -1.77; Ti 7.74 8.82 -1.77; Ti 4.92 0.45 -1.00; Ti 10.87 0.45 -1.00; Ti 7.80 4.27 -1.00; Ti 1.86 4.27 -1.00; Ti 4.73 8.09 -1.00; Ti -1.21 8.09 -1.00; Si 3.81 2.75 -0.64; Si 9.75 2.75 -0.64; Si 6.68 6.57 -0.64; Si 0.74 6.57 -0.64; Si 3.61 10.39 -0.64; Si -2.33 10.39 -0.64; Si 6.14 2.61 0.00; Si 0.20 2.61 0.00; Si 9.02 6.43 0.00; Si 3.07 6.43 0.00; Si 5.95 10.25 0.00; Si 0.01 10.25 0.00"}, "layers": [{"copies": 1, "per_nm²": 0.7, "each_further_copy_eV": {"rev-vdW-DF2": -0.84, "r²SCAN+rVV10": -0.91, "optB88-vdW": -0.87, "RPBE": -0.44, "range": "0.47 eV, 61% of their mean size (0.07 eV without RPBE)", "signs": "agree"}, "in_rev-vdW-DF2": {"copies_by_their_bonds": {"O to 1 Si and 1 Ti": 1}, "bonds_to_the_slab_Å": {"O–Si": "1.73", "O–Ti": "2.27"}, "mean_bader_charge_e": -0.82, "work_function_eV": 4.51, "largest_move_of_a_slab_atom_Å": 0.38, "the_last_copy's_wavenumbers_cm-1": "140 220 506 556 801 3582", "structure_Å": "O -2.06 7.35 1.00; H -2.70 7.95 1.42"}}, {"copies": 3, "per_nm²": 2.2, "mean_of_all_copies_eV": {"rev-vdW-DF2": -0.99, "r²SCAN+rVV10": -1.07, "optB88-vdW": -1.05, "RPBE": -0.61}, "in_rev-vdW-DF2": {"copies_by_their_bonds": {"O to 1 Si and 1 Ti": 2, "O to 1 Si": 1}, "bonds_to_the_slab_Å": {"O–Si": "1.66 to 1.74", "O–Ti": "2.11 to 2.31"}, "to_the_nearest_other_copy_Å": "2.52 to 3.48", "mean_bader_charge_e": -0.81, "work_function_eV": 4.5, "largest_move_of_a_slab_atom_Å": 0.91, "the_last_copy_is_bonded": "O to 1 Si and 1 Ti", "the_last_copy's_wavenumbers_cm-1": "138 209 505 556 787 3591", "structure_Å": "O 1.08 1.38 1.95; H 1.15 0.41 2.00; O 0.83 3.63 0.82; H 0.04 4.14 1.07; O 10.09 -0.34 1.05; H 9.50 0.30 1.49"}}, {"copies": 6, "per_nm²": 4.4, "mean_of_all_copies_eV": {"rev-vdW-DF2": -1.06, "r²SCAN+rVV10": -1.12, "optB88-vdW": -1.12, "RPBE": -0.64}, "in_rev-vdW-DF2": {"copies_by_their_bonds": {"O to 1 Si and 1 Ti": 4, "O to 1 Si": 2}, "bonds_to_the_slab_Å": {"O–Si": "1.71 to 1.76", "O–Ti": "2.17 to 2.27"}, "to_the_nearest_other_copy_Å": "2.58 to 2.78", "mean_bader_charge_e": -0.82, "work_function_eV": 4.07, "largest_move_of_a_slab_atom_Å": 1.05, "the_last_copy_is_bonded": "O to 1 Si and 1 Ti", "the_last_copy's_wavenumbers_cm-1": "190 242 583 847 1047 3101", "structure_Å": "O 0.89 3.52 0.88; H 0.02 3.97 0.93; O 1.74 1.22 1.67; H 1.93 1.89 2.35; O 7.69 1.22 1.67; H 7.88 1.89 2.35; O 6.84 3.52 0.88; H 5.97 3.97 0.93; O 9.91 -0.29 0.98; H 9.17 0.29 1.31; O 0.71 11.17 0.98; H -0.04 11.75 1.31"}}, {"copies": 9, "per_nm²": 6.6, "mean_of_all_copies_eV": {"rev-vdW-DF2": -1.12, "r²SCAN+rVV10": -1.18, "optB88-vdW": -1.19, "RPBE": -0.7}, "in_rev-vdW-DF2": {"copies_by_their_bonds": {"O to 1 Si and 1 Ti": 5, "O to 1 Si": 4}, "bonds_to_the_slab_Å": {"O–Si": "1.71 to 1.75", "O–Ti": "2.13 to 2.27"}, "to_the_nearest_other_copy_Å": "2.58 to 2.81", "mean_bader_charge_e": -0.82, "work_function_eV": 3.81, "largest_move_of_a_slab_atom_Å": 1.04, "the_last_copy_is_bonded": "O to 1 Si and 1 Ti", "the_last_copy's_wavenumbers_cm-1": "259 338 557 854 1057 3056", "structure_Å": "O 0.89 3.48 0.90; H 0.03 3.96 0.94; O 4.56 4.96 1.62; H 4.86 5.64 2.25; O 1.55 8.80 1.62; H 1.90 9.50 2.20; O 13.64 1.16 1.60; H 13.95 1.83 2.24; O 7.61 1.20 1.67; H 7.85 1.90 2.32; O 6.79 3.52 0.84; H 5.96 4.01 1.12; O 9.88 -0.29 0.97; H 9.13 0.29 1.28; O 0.67 11.11 0.86; H -0.14 11.63 1.13; O 3.70 7.29 0.86; H 2.88 7.80 1.13"}}, {"copies": 12, "per_nm²": 8.8, "mean_of_all_copies_eV": {"rev-vdW-DF2": -1.13, "r²SCAN+rVV10": -1.2, "optB88-vdW": -1.2, "RPBE": -0.7}, "in_rev-vdW-DF2": {"copies_by_their_bonds": {"O to 1 Si and 1 Ti": 7, "O to 1 Si": 5}, "bonds_to_the_slab_Å": {"O–Si": "1.71 to 1.75", "O–Ti": "2.16 to 2.25"}, "to_the_nearest_other_copy_Å": "2.56 to 2.68", "mean_bader_charge_e": -0.82, "work_function_eV": 3.46, "largest_move_of_a_slab_atom_Å": 1.46, "the_last_copy_is_bonded": "O to 1 Si", "the_last_copy's_wavenumbers_cm-1": "123 222 414 555 875 3633", "structure_Å": "O 9.69 7.31 0.90; H 8.83 7.78 0.89; O 6.81 11.08 0.99; H 6.14 11.70 1.41; O 1.68 1.17 1.61; H 2.04 1.85 2.21; O 3.75 7.28 0.88; H 2.91 7.77 1.13; O 8.11 1.22 1.88; H 8.35 1.93 2.50; O -1.33 4.99 1.62; H -1.02 5.68 2.24; O 0.53 11.04 0.90; H -0.31 11.54 1.12; O 7.13 3.48 0.95; H 6.23 3.84 1.17; O 1.45 8.71 1.62; H 1.71 9.37 2.29; O 5.62 1.38 0.93; H 5.44 0.83 1.71; O 0.87 3.51 0.85; H 0.06 4.02 1.12; O 4.56 4.91 1.61; H 4.89 5.57 2.24"}}, {"copies": 15, "per_nm²": 11.0, "mean_of_all_copies_eV": {"rev-vdW-DF2": -1.09, "r²SCAN+rVV10": -1.17, "optB88-vdW": -1.17, "RPBE": -0.66}, "in_rev-vdW-DF2": {"copies_by_their_bonds": {"O to 1 Si": 8, "O to 1 Si and 1 Ti": 7}, "bonds_to_the_slab_Å": {"O–Si": "1.68 to 1.75", "O–Ti": "2.07 to 2.26"}, "to_the_nearest_other_copy_Å": "2.45 to 3.12", "mean_bader_charge_e": -0.81, "work_function_eV": 3.71, "largest_move_of_a_slab_atom_Å": 1.71, "the_last_copy_is_bonded": "O to 1 Si", "the_last_copy's_wavenumbers_cm-1": "115 320 362 561 849 3661", "structure_Å": "O 10.14 7.13 0.95; H 10.66 7.42 1.73; O 6.73 3.34 0.76; H 6.81 3.77 1.63; O 6.74 11.16 0.78; H 6.05 11.74 1.24; O -0.60 4.99 1.86; H -0.97 4.20 2.32; O 3.05 6.59 1.78; H 3.86 6.96 2.17; O 8.25 1.37 1.86; H 9.01 1.98 1.99; O 5.76 1.02 1.10; H 5.76 0.29 1.75; O 0.38 11.11 0.79; H -0.43 11.60 1.12; O 1.65 1.06 1.77; H 2.16 1.70 2.29; O 1.11 3.40 0.79; H 0.56 4.12 1.26; O 0.89 8.84 1.90; H 1.47 8.04 1.87; O -0.72 2.16 2.24; H -0.41 1.79 3.08; O 6.92 6.40 1.16; H 6.96 7.29 1.61; O 8.80 4.84 0.99; H 8.11 5.56 1.29; O 6.73 8.88 1.88; H 7.28 9.47 2.43"}}, {"copies": 18, "per_nm²": 13.2, "mean_of_all_copies_eV": {"rev-vdW-DF2": -1.07, "r²SCAN+rVV10": -1.16, "optB88-vdW": -1.16, "RPBE": -0.61}, "in_rev-vdW-DF2": {"copies_by_their_bonds": {"O to 1 Si and 1 Ti": 9, "O to 1 Si": 9}, "bonds_to_the_slab_Å": {"O–Si": "1.68 to 1.78", "O–Ti": "2.09 to 2.38"}, "to_the_nearest_other_copy_Å": "2.48 to 2.67", "mean_bader_charge_e": -0.81, "work_function_eV": 4.01, "largest_move_of_a_slab_atom_Å": 1.6, "the_last_copy_is_bonded": "O to 1 Si and 1 Ti", "the_last_copy's_wavenumbers_cm-1": "262 392 578 906 1081 2791", "structure_Å": "O 5.84 0.87 1.04; H 5.24 1.28 1.69; O 1.00 3.35 0.78; H 0.44 4.07 1.21; O 1.34 0.91 1.79; H 1.49 1.22 2.71; O 7.82 8.81 0.62; H 8.43 9.53 0.91; O 4.58 4.65 1.61; H 5.18 5.26 2.08; O 6.77 3.30 0.83; H 5.87 3.64 1.09; O 10.99 2.24 2.25; H 10.97 3.20 2.47; O 6.68 11.01 0.79; H 6.03 11.63 1.27; O 9.98 7.20 0.86; H 9.07 7.56 1.03; O -0.67 5.08 1.86; H 0.06 5.75 1.95; O 8.29 1.31 1.84; H 9.06 1.89 2.03; O 1.26 6.76 1.19; H 0.96 7.64 1.57; O 3.83 7.09 0.85; H 2.87 7.23 1.11; O 5.78 8.86 2.20; H 4.88 8.50 2.24; O 8.78 4.80 0.98; H 8.07 5.38 1.40; O 6.80 6.33 1.19; H 6.63 7.17 1.68; O 0.57 9.15 1.87; H 0.97 9.80 2.47; O 3.49 -0.08 0.67; H 2.65 0.36 1.04"}}, {"copies": 21, "per_nm²": 15.4, "mean_of_all_copies_eV": {"rev-vdW-DF2": -1.07, "r²SCAN+rVV10": -1.17, "optB88-vdW": -1.15, "RPBE": -0.58}, "in_rev-vdW-DF2": {"copies_by_their_bonds": {"O to 1 Si and 1 Ti": 11, "O to 1 Si": 10}, "bonds_to_the_slab_Å": {"O–Si": "1.69 to 1.82", "O–Ti": "2.12 to 2.46"}, "to_the_nearest_other_copy_Å": "2.46 to 2.65", "mean_bader_charge_e": -0.81, "work_function_eV": 3.77, "largest_move_of_a_slab_atom_Å": 1.7, "the_last_copy_is_bonded": "O to 1 Si and 1 Ti", "the_last_copy's_wavenumbers_cm-1": "299 384 637 800 1065 3077", "structure_Å": "O 4.85 5.11 1.79; H 5.67 5.67 1.85; O 10.15 7.20 0.85; H 9.30 7.60 1.19; O 8.17 8.87 1.76; H 9.03 9.32 1.98; O 6.77 3.54 0.77; H 5.94 3.95 1.17; O 3.61 7.33 0.81; H 2.72 7.64 1.14; O 6.91 11.05 0.89; H 7.50 11.40 1.61; O 3.73 10.33 1.08; H 4.10 11.16 1.51; O 10.00 2.55 1.26; H 9.55 3.37 1.59; O -0.36 5.14 1.70; H -0.63 5.43 2.59; O -0.96 9.69 2.22; H -1.06 10.66 2.23; O 2.41 5.05 0.91; H 1.74 5.53 1.44; O 7.68 1.26 1.84; H 8.65 1.47 1.79; O 5.31 1.43 0.90; H 5.23 0.89 1.71; O 1.12 10.52 0.77; H 2.04 10.30 1.13; O 2.28 0.92 0.55; H 2.86 1.60 0.94; O 0.95 3.05 0.76; H 0.37 3.66 1.29; O 1.09 8.11 1.80; H 1.10 8.30 2.76; O 0.23 0.92 2.23; H -0.39 1.56 2.63; O 7.05 6.45 1.18; H 7.17 7.28 1.68; O 8.95 4.89 1.06; H 8.20 5.52 1.36; O 5.72 8.75 0.88; H 5.02 9.33 1.30"}}, {"copies": 22, "per_nm²": 16.1, "mean_of_all_copies_eV": {"rev-vdW-DF2": -0.95, "r²SCAN+rVV10": -1.05, "optB88-vdW": -1.03, "RPBE": -0.45}, "in_rev-vdW-DF2": {"copies_by_their_bonds": {"O to 1 Si and 1 Ti": 11, "O to 1 Si": 10, "O to 2 Si and 1 Ti": 1}, "bonds_to_the_slab_Å": {"O–Si": "1.69 to 1.93", "O–Ti": "2.14 to 2.39"}, "to_the_nearest_other_copy_Å": "2.42 to 2.79", "mean_bader_charge_e": -0.81, "work_function_eV": 3.52, "largest_move_of_a_slab_atom_Å": 1.66, "the_last_copy_is_bonded": "O to 1 Si", "the_last_copy's_wavenumbers_cm-1": "253 310 433 515 832 3643", "structure_Å": "O 8.87 4.86 1.11; H 8.10 5.45 1.42; O 10.43 2.87 1.01; H 9.73 3.34 1.51; O 6.74 3.34 0.82; H 5.97 3.90 1.16; O 1.17 3.31 0.84; H 0.19 3.45 0.98; O 8.14 1.33 0.65; H 8.47 0.44 0.94; O 0.03 0.94 0.97; H -0.62 1.67 1.29; O -1.81 7.17 0.87; H -2.58 7.62 1.32; O 0.89 6.34 1.16; H 1.23 5.48 1.47; O 6.97 6.34 0.99; H 6.44 6.99 1.49; O 6.72 10.89 0.86; H 7.41 11.25 1.47; O 6.02 1.06 2.23; H 6.73 0.50 2.59; O 2.51 1.35 1.78; H 2.65 0.39 1.91; O 4.57 2.05 0.53; H 3.81 1.75 1.19; O 3.92 10.26 1.05; H 3.18 9.69 1.47; O -0.34 9.23 2.50; H 0.12 8.75 3.21; O -1.50 9.88 0.46; H -2.14 9.61 1.17; O 4.56 4.73 1.66; H 4.03 4.05 2.11; O 3.68 6.98 0.80; H 4.32 7.11 1.54; O 2.07 8.75 1.92; H 2.37 7.86 1.61; O 5.67 8.57 1.03; H 4.97 9.34 1.22; O 1.03 10.87 0.89; H 1.57 11.29 1.62; O 8.23 8.91 1.71; H 7.89 8.98 2.62"}}, {"copies": 24, "per_nm²": 17.6, "mean_of_all_copies_eV": {"rev-vdW-DF2": -1.0, "r²SCAN+rVV10": -1.09, "optB88-vdW": -1.07, "RPBE": -0.46}, "in_rev-vdW-DF2": {"copies_by_their_bonds": {"O to 1 Si": 12, "O to 1 Si and 1 Ti": 10, "O to 1 Si and 2 Ti": 1, "O to 2 Ti": 1}, "bonds_to_the_slab_Å": {"O–Si": "1.66 to 1.82", "O–Ti": "2.04 to 2.47"}, "to_the_nearest_other_copy_Å": "2.34 to 2.65", "mean_bader_charge_e": -0.79, "work_function_eV": 4.03, "largest_move_of_a_slab_atom_Å": 1.7, "the_last_copy_is_bonded": "O to 1 Si and 1 Ti", "the_last_copy's_wavenumbers_cm-1": "309 447 646 980 1281 2501", "structure_Å": "O 3.88 10.45 0.96; H 3.38 11.27 1.24; O 2.17 1.12 1.87; H 3.02 1.64 1.90; O 1.97 8.85 1.98; H 2.86 9.25 2.03; O -0.24 8.57 0.87; H -0.94 9.18 1.27; O -2.04 10.26 1.13; H -1.71 11.07 1.60; O 4.08 2.58 1.12; H 4.08 3.48 1.58; O 8.60 0.99 0.20; H 8.51 0.15 0.71; O 7.54 2.65 2.22; H 8.17 3.37 2.40; O 1.61 6.22 2.13; H 1.68 7.21 2.25; O 5.56 8.67 0.94; H 5.01 9.44 1.28; O -2.23 7.19 0.68; H -2.91 7.62 1.31; O 1.19 3.41 0.86; H 0.42 3.85 1.30; O 5.87 4.27 -0.01; H 5.88 4.90 0.75; O 3.79 6.98 0.68; H 4.34 7.24 1.44; O 11.72 1.14 0.95; H 11.02 1.90 1.21; O 7.98 8.59 1.93; H 8.68 9.26 2.12; O 3.78 4.88 2.14; H 3.37 4.87 3.02; O 6.92 10.77 1.00; H 7.63 11.25 1.49; O 8.62 4.87 0.92; H 7.92 5.54 1.23; O 6.75 6.40 1.02; H 6.56 7.12 1.65; O 10.13 2.85 1.07; H 10.41 3.64 1.61; O -0.83 5.17 1.77; H 0.00 5.70 1.95; O 0.95 10.95 0.76; H 0.21 11.34 1.29; O 6.10 1.30 0.70; H 5.33 1.84 1.13"}}], "denser_layers": "With 25 copies PET-MAD's relaxations left no such layer: two copies came within bonding distance (24 starts); one of the slab's atoms left its site (6 starts); a copy broke up (2 starts). DFT didn't try that count. So the last row is where the search ended, and a real layer may saturate before or after it.", "unevenness": "In rev-vdW-DF2 these counts lie above patches of a thinner and a denser layer: 3 (0.40 eV a cell), 6 (0.40 eV a cell), 22 (1.94 eV a cell). Either the copies gather into islands, or the denser layer rebuilds the face, or the cell or the search missed a lower arrangement.", "lower_structures": ["In rev-vdW-DF2, with 21 in the cell, a start in which one of the slab's atoms left its site ended 0.65 eV a cell lower, so that layer is at best metastable.", "In rev-vdW-DF2, with 22 in the cell, a start in which two copies came within bonding distance ended 0.46 eV a cell lower, so that layer is at best metastable.", "In rev-vdW-DF2, with 24 in the cell, a start in which one of the slab's atoms left its site ended 0.27 eV a cell lower, so that layer is at best metastable."], "doubts": ["Some of these results are doubtful; see the notes after them."], "notes_on_the_results": {"doubts": ["With 3, 6, 9, 12, 15, 18, 21, 22, 24 in the cell, atoms of the slab move by up to 1.7 Å, which the listed structures don't show. So those energies include a lifting of atoms or a rebuilding of the face, which wasn't searched for itself. They can lie several eV a cell above the lowest, so no further copy's energy is listed between such a row and the next."]}, "run_times": ["a search for a fragment's layers with the learned potential PET-MAD (132 atoms): 5,771 s on 16 vCPUs (AMD EPYC).", "anneals by molecular dynamics, and relaxations with a learned potential, and not DFT, 10 runs (74 to 120 atoms): 66 to 129 s each on one shared H100.", "relaxations with a learned potential, and not DFT, 10 runs (74 to 120 atoms): 1 to 3 s each on one shared H100.", "rev-vdW-DF2 relaxation of a slab in our DFT code, 40 runs (72 to 120 atoms): 25 to 293 s each on 16 vCPUs (AMD EPYC).", "rev-vdW-DF2 single point on a slab in our DFT code, with a search for lower electronic states, 12 runs (72 to 120 atoms): 15 to 397 s each on 16 vCPUs (AMD EPYC).", "r²SCAN+rVV10 single point on a slab in our DFT code, with a search for lower electronic states, 11 runs (72 to 120 atoms): 68 to 229 s each on 16 vCPUs (AMD EPYC).", "optB88-vdW single point on a slab in our DFT code, with a search for lower electronic states, 11 runs (72 to 120 atoms): 23 to 76 s each on 16 vCPUs (AMD EPYC).", "RPBE single point on a slab in our DFT code, with a search for lower electronic states, 11 runs (72 to 120 atoms): 31 to 50 s each on 16 vCPUs (AMD EPYC).", "rev-vdW-DF2 force constants of an adsorbate by finite differences in our DFT code, 10 runs (74 to 120 atoms): 182 to 258 s each on 16 vCPUs (AMD EPYC)."]}